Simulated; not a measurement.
{"formula": "Cr2Cu3Sb4", "space_group": "P6_3/mmc", "property": "orbital make-up of the electronic states", "method": {"name": "r²SCAN, with Löwdin's projections of the states", "program": "our DFT code", "known_error": "In our tests on 61 crystals, our DFT code and VASP agreed within 0.05 eV on a centre and 1 point on a share nine times in ten, but another choice of orbitals often changes a share by 10 to 60% of itself, and typically moves a centre by 0.1 eV, or by 0.3 for an early metal's d and 0.7 for a metal's p."}, "notes": ["Our DFT code projects the states on free atoms' orbitals, made orthogonal by Löwdin's method, and our own script averages over energy, so counts and shares are approximate.", "A shell's centre is the mean energy of the middle 80% of its filled states, over all its element's atoms, and its marks are the means around their 10% and 90% points. Its count includes its share of the bonds, so a formally empty shell has one too.", "Energies are from the Fermi level, and states are counted down to −12 eV, or −17 for Cr 3d, Sb 5s and Sb 5p. A shell may have gaps between its marks, so its centre is a mean and needn't be a level. Weight in a distant band can pull a mark far out, and the centre too.", "Densities of states are of both spins, and are converged to about 5%, except beside narrow peaks and in dips. Those at the Fermi level are averaged over about 0.1 eV, so beside a steep edge they take in its tail.", "The rest of the states lies in shells that aren't named, such as most elements' outer s, or in no orbital, as between the atoms. Most metals' empty p shells aren't projected on, so their neighbours' counts and shares take in part of that weight.", "These states are calculated without spin–orbit coupling, which would split Sb 5p.", "The remaining notes are on the crystal's structure and ground state.", "r²SCAN puts the magnetic metals Cr, Fe and Co too low in energy beside many of their compounds, so one that has been made can seem unstable, most of all where that element is among its competing phases.", "r²SCAN can give a metal moments that are too large, or that the real one lacks, and can choose the wrong order."], "caution": "The crystal's structure or ground state is in some doubt; see the notes after the results.", "values": {"filled_shells": {"Cr 3d": {"electrons_per_atom": 5.3, "centre_eV": -2.43, "lower_mark_eV": -5.1, "upper_mark_eV": -0.8}, "Cu 3d": {"electrons_per_atom": 9.8, "centre_eV": -3.36, "lower_mark_eV": -4.4, "upper_mark_eV": -2.3}, "Sb 5s": {"electrons_per_atom": 1.7, "centre_eV": -10.08, "lower_mark_eV": -11.6, "upper_mark_eV": -5.3}, "Sb 5p": {"electrons_per_atom": 3.6, "centre_eV": -3.78, "lower_mark_eV": -6.5, "upper_mark_eV": -1.0}}, "states_at_the_fermi_level_per_eV_per_atom": 0.41, "mean_states_per_eV_per_atom_in_ranges_from_the_fermi_level": {"−1.5 to 0 eV": 0.47, "−0.3 to 0 eV": 0.29, "0 to 0.3 eV": 0.42, "0 to 1.5 eV": 0.54}, "shares_at_the_fermi_level_percent": {"Cr 3d": 39, "Sb 5p": 38, "Cu 3d": 8, "Sb 5s": 6, "the rest": 9}, "states_at_the_fermi_level_per_eV_per_atom_of_its_element": {"Cr 3d": 0.72, "Cu 3d": 0.093, "Sb 5s": 0.055, "Sb 5p": 0.35}}, "structure": {"cell": {"a": 8.508, "c": 5.309}, "sites": [["Cr", "2a", 0, 0, 0], ["Cr", "2c", "1/3", "2/3", 0.25], ["Cu", "6g", 0.5, 0, 0], ["Sb", "2d", "1/3", "2/3", 0.75], ["Sb", "6h", 0.1561, 0.3122, 0.25]], "relaxed_in": "r²SCAN", "starting_structure": "a guess, made by putting other elements into another crystal's structure, and relaxing or resizing it with learned potentials"}, "ground_state": {"method": "r²SCAN", "program": "our DFT code", "energy_above_hull_meV_per_atom": 109, "magnetic_order": "antiferromagnetic"}, "notes_on_the_results": {"notes": ["Within 1.5 eV of the Fermi level the density of states, per eV and atom and averaged over about 0.1 eV, is highest (0.70) at +1.45 eV. Within 1.5 eV of the Fermi level it is lowest (0.22) at −0.30 eV.", "The remaining notes are on the crystal's structure and ground state.", "A non-collinear magnetic order, of which none was calculated, is likely to be lower.", "In its magnetic order, a distortion shifts atoms by up to 0.07 Å, which is averaged out in the structure that is given."]}, "run_times": {"this_property": ["Our DFT code, r²SCAN single point with density of states (36 atoms, 100 k-points, 567-point k-mesh for the density of states, spin-polarised): 24 min on 16 vCPUs (Intel Xeon)."]}}